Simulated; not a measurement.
{"formula": "Ba2Ag4SnBi3", "space_group": "P-4m2", "property": "electric field gradients and quadrupole couplings", "method": {"name": "r²SCAN+rVV10", "program": "dft", "known_error": "In our tests on 74 crystals, 83 quadrupole couplings of various elements lay typically 10% from the measured ones, and within 25% four times in five, though small ones can be far off."}, "notes": ["The gradients are for atoms at rest. Vzz is the tensor's principal value of largest size. A coupling is the size of eQVzz/h, for the isotope's tabulated quadrupole moment Q (Stone, IAEA, INDC(NDS)-0833, 2021, and for Bi arXiv:2503.19488). A site's number counts its element's sites in the structure's order. The gradients are calculated with harder PAW data than usual, which can change the gradients at elements other than Bi by about a tenth.", "Spin–orbit coupling is left out, which can move the gradients at and beside Sn and Bi. In our tests it moved some heavy elements' by next to nothing, and Bi's in Bi₂Se₃ by over half."], "caution": "Some of these results are doubtful; see the notes after them.", "values": {"sites": {"Ba": {"Vzz_1e21_V_per_m2": 2.65, "asymmetry": 0.63, "isotope": "137Ba", "quadrupole_coupling_size_MHz": 15.1, "highest_NQR_line_MHz": 8.06}, "Ag1": {"Vzz_1e21_V_per_m2": -0.77, "asymmetry": 0.0}, "Ag2": {"Vzz_1e21_V_per_m2": -0.76, "asymmetry": 0.0}, "Ag3": {"Vzz_1e21_V_per_m2": -3.75, "asymmetry": 0.12}, "Sn": {"Vzz_1e21_V_per_m2": -21.8, "asymmetry": 0.0}, "Bi1": {"Vzz_1e21_V_per_m2": -54.1, "asymmetry": 0.0, "Vzz_axis": "along c", "isotope": "209Bi", "quadrupole_coupling_size_MHz": 552, "highest_NQR_line_MHz": 92.0}, "Bi2": {"Vzz_1e21_V_per_m2": 10.5, "asymmetry": 0.21, "Vzz_axis": "along c (towards a neighbouring Ag)", "isotope": "209Bi", "quadrupole_coupling_size_MHz": 107, "highest_NQR_line_MHz": 17.7}}}, "structure": {"cell": {"a": 4.856, "c": 11.952}, "sites": [["Ba", "2g", 0, 0.5, 0.2414], ["Ag", "1a", 0, 0, 0], ["Ag", "1b", 0.5, 0.5, 0], ["Ag", "2g", 0, 0.5, 0.6317], ["Sn", "1c", 0.5, 0.5, 0.5], ["Bi", "1d", 0, 0, 0.5], ["Bi", "2g", 0, 0.5, 0.8667]], "relaxed_in": "r²SCAN+rVV10", "starting_structure": "a calculated one from the Alexandria database"}, "ground_state": {"method": "r²SCAN+rVV10", "program": "dft", "energy_above_hull_meV_per_atom": 24, "magnetic_order": "none"}, "notes_on_the_results": {"notes": ["By Löwdin's projections, Bi1's p orbital along the axis of Vzz holds 1.36 electrons, and the two across it 1.07 each on average; Bi2's p orbital along the axis of Vzz holds 1.30 electrons, and the two across it 1.31 each on average. These counts move charge from anions to cations, so they compare only between sites with like neighbours, and to about 0.03 electron. In our tests such counts followed large changes of a gradient, but not always those of about 10%.", "At Ba, Ag1, Ag2, Ag3 and Sn, a coarser mesh of k-points may change the gradient by up to a quarter, or by 0.04 × 10²¹ V/m² where it is small."]}, "run_times": {"this_property": ["r²SCAN+rVV10 single point with electric field gradients, 2 runs (10 atoms, 800 eV cutoff): 63 s (726 k-points) and 1.9 min (1,440 k-points) on 16 vCPUs (AMD EPYC).", "r²SCAN+rVV10 single point (10 atoms, 294 k-points): 57 s on 4 vCPUs (AMD EPYC).", "Together these used 50 vCPU-minutes."]}}